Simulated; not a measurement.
{"formula": "TbPO4", "space_group": "I4_1/amd", "property": "the elastic constants, and the bulk, shear and Young's moduli", "method": {"name": "small strains, starting from the crystal as relaxed in vdW-DF3-opt2", "program": "VASP 6.6.1", "run_in": "vdW-DF3-opt2", "as_run": ["VASP strained the relaxed crystal, in vdW-DF3-opt2."], "in_general": "The cell is strained slightly along each independent direction, its atoms are relaxed, and the elastic constants are read from the stresses, in the ground state's own method and magnetic order. The moduli are Hill's means for a dense polycrystal at 0 K. They say how a perfect crystal gives at first, and nothing of when it yields or breaks. Our DFT code, VASP or ABINIT gives the forces and stresses, and our own scripts fit the constants to them. Outside our DFT code they also relax the atoms, and they correct VASP's stress for its cutoff.", "caveats": ["Our PAW files hold the 4f electrons of Tb in the core, as those of a trivalent ion, so its 4f moments and levels are left out unless a method treats that shell by name."]}, "notes": ["VASP strained the relaxed crystal, in vdW-DF3-opt2."], "caution": "Some of these results are doubtful; see the notes after them.", "values": {"bulk_modulus_in_GPa": 150, "shear_modulus_in_GPa": 62, "Young's_modulus_in_GPa": 164}, "structure": {"origin_choice": 2, "cell": {"a": 6.923, "c": 6.063}, "sites": [["Tb", "4a", 0, 0.75, 0.125], ["P", "4b", 0, 0.25, 0.375], ["O", "16h", 0, 0.0748, 0.2155]], "relaxed_in": "vdW-DF3-opt2", "starting_structure": "a measured one from the Crystallography Open Database"}, "notes_on_the_results": {"notes": ["Elastic constants in GPa (atoms relaxed under strains of about 1%, x along a and y in the plane of a and b): C₁₁ = 285, C₁₂ = 30.7, C₁₃ = 98.2, C₃₃ = 364, C₄₄ = 72.0, C₆₆ = 15.5.", "A polycrystal, by Hill's mean: bulk modulus 150 GPa, shear modulus 62.3 GPa, Young's modulus 164 GPa, Poisson's ratio 0.32. The crystal is so anisotropic that the mean is only a rough guide, since Reuss's and Voigt's bounds put the shear modulus between 45.5 and 79.0 GPa."]}, "run_times": {"this_calculation": ["The learned potential PET-OMat, finite-difference Hessian to precondition DFT's relaxation, 4 runs (12 atoms): 8 to 10 s each on 4 vCPUs (Intel Xeon), summing to 37 s.", "VASP, vdW-DF3-opt2 relaxation in a fixed cell for the elastic constants, 4 runs (12 atoms, 5×5×5 k-mesh): from 77 s (2 steps) to 2.8 min (3 steps) on 16 vCPUs, summing to 8.0 min.", "Together these used 2.2 vCPU-hours."]}}